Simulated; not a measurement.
{"material": "amorphous Nb₀.₆Sc₀.₄O₁.₈N₀.₂ on InAs", "family": "amorphous insulators on silicon, germanium and other cubic channels", "design": {"channel": "InAs", "host": "Nb", "guest": "Sc", "share": 0.4, "nitrogen": 0.1}, "what": "one periodic stack of amorphous Nb₀.₆Sc₀.₄O₁.₈N₀.₂ and InAs(001), with two interfaces", "formula": "In48Nb30Sc20As40N12O99", "method": "A stack is periodic, with two abrupt interfaces on InAs(001), and has no native oxide, interlayer, hydrogen or fixed charge. Both of the channel's faces end in In. The insulator has just enough extra anions to take the electrons of the faces' cut bonds. The insulator was melted and quenched between the faces by the learned potential PET-MAD, with every mass set to 25 u, under restraints that keep the channel whole, its back bonds free of anions, the anions apart and the film unpolarised. Then r²SCAN relaxed it for up to about eight steps at one k-point, with the channel's inner planes held, and lined up the two sides by the potentials at their atoms. The insulator's edges are medians over 6 cells of the glass alone, which PET-MAD quenched and r²SCAN relaxed. They are from PBE0 with 1/ε∞ of exact exchange, in one snapshot of PET-MAD's zero-point and 300 K vibrations. The channel's edges are HSE06's at r²SCAN's lattice, with the valence edge raised as spin–orbit coupling raises r²SCAN's. The code is our DFT code, but for the channel's lattice and spin–orbit shift and the glass's ε∞, which are VASP's.", "check_against_measurements": {"summary": "This method failed its check, against internal photoemission from one group on 12 channels and photoemission from seven groups on silicon. Between channels, a change in the insulator's conduction edge over the channel's valence edge was 0.68 eV off (root mean square), where 0.5 was allowed and predicting no change gives 0.70. A change of insulator was 0.69 eV off for electrons, against 0.64, and 0.87 for holes, against 0.92. Without silica, both were about twice as far off as predicting no change. Against internal photoemission, the conduction edges of insulators other than silica lay 0.5 eV too low on silicon, on average, and 0.5 eV too high on germanium. Barriers for holes were 0.7 eV too high on average, and Al₂O₃'s and HfO₂'s on silicon 0.9 to 2.3 eV too high. Nine of the alloy channels weren't compared, SiGe among them. The channel's gap, which the barrier for electrons subtracts, is unchecked, as are the density, the permittivity and the bonds.", "properties": {}}, "caveats": ["The potential feels no long-range field, and it sets where the ions near the interface end up, and so the interface's dipole. Melting eight pairs again in r²SCAN moved their mean barriers by up to 0.7 eV, and the standard errors leave that out.", "A stack has a gap if r²SCAN gives it over 0.3 eV at its one k-point. The others are averaged in, and the mean is unsound if they are the majority.", "By our own rule, a cell is partly crystallised if its cations' strongest Bragg peak is over half a perfect crystal's. Glassy ones have 0.15 to 0.4 of it, and some lie between.", "The hybrid's gaps of these glasses can miss those of real films by about 2 eV either way. Silica's is 9.9 eV against a measured 8.9 (Afanas'ev and Stesmans, 2000)."], "this_stack": {"electron_barrier_ev": 2.251, "hole_barrier_ev": 2.283, "r2scan_gap_at_one_k_point_ev": 1.113}, "mean_of_all_stacks": {"electron_barrier_ev": 2.136, "hole_barrier_ev": 2.397, "percent_with_a_gap": 100.0}, "partly_crystallised": false, "strongest_bragg_peak_of_the_cations": 0.239, "mean_atom_of_the_channel_faces": {"bonds_to_insulator_anions": 2.5, "bonds_to_insulator_cations": 0.062, "bonds_along_the_face": 0.0, "share_with_under_four_bonds": 0.0}, "largest_force_left_ev_angstrom": 0.059, "quench_ps": 13.8, "structure_from_learned_potential": {"lattice_angstrom": [[12.219, 0.0, 0.0], [0.0, 12.219, 0.0], [0.0, 0.0, 35.912]], "sites_fractional": [["In", 0.0035, 0.0123, 0.4157], ["In", 0.2654, 0.2472, 0.4289], ["In", 0.023, 0.5097, 0.4258], ["In", 0.1739, 0.7397, 0.4579], ["In", 0.5431, 0.0028, 0.4361], ["In", 0.7241, 0.2715, 0.4183], ["In", 0.4576, 0.5027, 0.4136], ["In", 0.7813, 0.8026, 0.4394], ["As", 0.1333, 0.3686, 0.3835], ["As", 0.3911, 0.1149, 0.3887], ["As", 0.1318, 0.8596, 0.3916], ["As", 0.3456, 0.6538, 0.3828], ["As", 0.6052, 0.3897, 0.3759], ["As", 0.8691, 0.145, 0.3791], ["As", 0.635, 0.8696, 0.3862], ["As", 0.8776, 0.6362, 0.3901], ["In", 0.0059, 0.257, 0.3387], ["In", 0.2574, 0.9973, 0.3444], ["In", 0.0013, 0.7471, 0.3424], ["In", 0.2527, 0.5046, 0.3405], ["In", 0.4912, 0.2412, 0.3389], ["In", 0.7492, 0.0009, 0.3409], ["In", 0.498, 0.7473, 0.3419], ["In", 0.7596, 0.5115, 0.3412], ["As", 0.125, 0.125, 0.2977], ["As", 0.375, 0.375, 0.2977], ["As", 0.125, 0.625, 0.2977], ["As", 0.375, 0.875, 0.2977], ["As", 0.625, 0.125, 0.2977], ["As", 0.875, 0.375, 0.2977], ["As", 0.625, 0.625, 0.2977], ["As", 0.875, 0.875, 0.2977], ["In", 0.0, 0.0, 0.2552], ["In", 0.25, 0.25, 0.2552], ["In", 0.0, 0.5, 0.2552], ["In", 0.25, 0.75, 0.2552], ["In", 0.5, 0.0, 0.2552], ["In", 0.75, 0.25, 0.2552], ["In", 0.5, 0.5, 0.2552], ["In", 0.75, 0.75, 0.2552], ["As", 0.125, 0.375, 0.2126], ["As", 0.375, 0.125, 0.2126], ["As", 0.125, 0.875, 0.2126], ["As", 0.375, 0.625, 0.2126], ["As", 0.625, 0.375, 0.2126], ["As", 0.875, 0.125, 0.2126], ["As", 0.625, 0.875, 0.2126], ["As", 0.875, 0.625, 0.2126], ["In", 0.0, 0.25, 0.1701], ["In", 0.25, 0.0, 0.1701], ["In", 0.0, 0.75, 0.1701], ["In", 0.25, 0.5, 0.1701], ["In", 0.5, 0.25, 0.1701], ["In", 0.75, 0.0, 0.1701], ["In", 0.5, 0.75, 0.1701], ["In", 0.75, 0.5, 0.1701], ["As", 0.125, 0.125, 0.1276], ["As", 0.375, 0.375, 0.1276], ["As", 0.125, 0.625, 0.1276], ["As", 0.375, 0.875, 0.1276], ["As", 0.625, 0.125, 0.1276], ["As", 0.875, 0.375, 0.1276], ["As", 0.625, 0.625, 0.1276], ["As", 0.875, 0.875, 0.1276], ["In", 0.9953, 0.0043, 0.0864], ["In", 0.2569, 0.2438, 0.0823], ["In", 0.01, 0.4923, 0.086], ["In", 0.2568, 0.744, 0.0864], ["In", 0.5017, 0.0003, 0.0832], ["In", 0.7535, 0.2431, 0.0852], ["In", 0.5096, 0.4896, 0.0868], ["In", 0.7493, 0.7527, 0.0842], ["As", 0.131, 0.3715, 0.0394], ["As", 0.3833, 0.1233, 0.035], ["As", 0.1364, 0.8848, 0.0492], ["As", 0.3827, 0.6101, 0.046], ["As", 0.6311, 0.3694, 0.0419], ["As", 0.86, 0.1077, 0.0413], ["As", 0.626, 0.8755, 0.0393], ["As", 0.8873, 0.6256, 0.0463], ["In", 0.9873, 0.2396, 0.0056], ["In", 0.28, 0.9585, 0.9998], ["In", 0.0257, 0.7464, 0.0106], ["In", 0.2399, 0.5234, 0.9995], ["In", 0.5165, 0.2561, 0.9931], ["In", 0.7222, 0.0077, 0.9887], ["In", 0.5099, 0.7261, 0.0036], ["In", 0.7799, 0.4845, 0.007], ["O", 0.4437, 0.9815, 0.9251], ["Nb", 0.5183, 0.8308, 0.6497], ["O", 0.7675, 0.5082, 0.9483], ["O", 0.6494, 0.7411, 0.8932], ["O", 0.5634, 0.0942, 0.7228], ["Sc", 0.6751, 0.5518, 0.4878], ["O", 0.3249, 0.7735, 0.4844], ["O", 0.4391, 0.3522, 0.626], ["Nb", 0.9119, 0.6314, 0.5092], ["O", 0.6624, 0.8928, 0.4751], ["O", 0.1625, 0.6718, 0.9875], ["N", 0.898, 0.3676, 0.979], ["Sc", 0.3631, 0.9081, 0.5159], ["O", 0.8387, 0.9248, 0.5975], ["O", 0.7515, 0.4662, 0.7402], ["O", 0.0075, 0.1088, 0.9008], ["Nb", 0.8477, 0.1252, 0.9013], ["O", 0.016, 0.3465, 0.9079], ["Nb", 0.4221, 0.1685, 0.5186], ["Nb", 0.8909, 0.0522, 0.6174], ["Nb", 0.13, 0.0295, 0.5626], ["Nb", 0.8064, 0.0713, 0.473], ["O", 0.5925, 0.0095, 0.5638], ["Sc", 0.8054, 0.7679, 0.602], ["O", 0.4979, 0.1923, 0.9003], ["O", 0.5797, 0.6043, 0.8356], ["O", 0.2187, 0.9208, 0.5435], ["O", 0.758, 0.8649, 0.8445], ["Sc", 0.3528, 0.2817, 0.9084], ["O", 0.5534, 0.8578, 0.7902], ["Sc", 0.62, 0.762, 0.8322], ["Nb", 0.4731, 0.0442, 0.6035], ["O", 0.3028, 0.2711, 0.8499], ["O", 0.8101, 0.2673, 0.9114], ["Nb", 0.6789, 0.6353, 0.9362], ["O", 0.4315, 0.0188, 0.7717], ["O", 0.4308, 0.8922, 0.6097], ["O", 0.3559, 0.4002, 0.4454], ["O", 0.1998, 0.9134, 0.9501], ["O", 0.308, 0.1871, 0.7535], ["O", 0.8372, 0.0528, 0.6651], ["Sc", 0.5056, 0.8233, 0.9144], ["Sc", 0.647, 0.3733, 0.7111], ["O", 0.152, 0.3229, 0.4774], ["Nb", 0.4561, 0.185, 0.7527], ["O", 0.9553, 0.4851, 0.4829], ["Nb", 0.6418, 0.6193, 0.6584], ["O", 0.5718, 0.0039, 0.6448], ["Nb", 0.569, 0.0757, 0.9203], ["O", 0.2623, 0.1408, 0.9158], ["O", 0.0748, 0.1359, 0.9699], ["N", 0.7137, 0.6557, 0.7052], ["O", 0.1093, 0.1259, 0.4457], ["N", 0.7913, 0.676, 0.4811], ["O", 0.7766, 0.2751, 0.5352], ["O", 0.3295, 0.1812, 0.4792], ["O", 0.3888, 0.0526, 0.5535], ["O", 0.9838, 0.1917, 0.6136], ["O", 0.1693, 0.3596, 0.604], ["O", 0.9818, 0.5523, 0.9261], ["Nb", 0.4538, 0.6587, 0.5021], ["Sc", 0.4511, 0.5069, 0.9271], ["Nb", 0.4891, 0.9785, 0.8204], ["N", 0.9034, 0.212, 0.4738], ["O", 0.8849, 0.6545, 0.5619], ["N", 0.7354, 0.3923, 0.4632], ["O", 0.3058, 0.5856, 0.9446], ["Nb", 0.9196, 0.5572, 0.8374], ["O", 0.6544, 0.2505, 0.6711], ["Nb", 0.691, 0.1561, 0.5519], ["O", 0.6083, 0.4644, 0.6677], ["O", 0.5135, 0.6729, 0.9437], ["O", 0.7226, 0.7107, 0.7887], ["Nb", 0.0349, 0.3105, 0.587], ["O", 0.4685, 0.007, 0.4887], ["N", 0.9197, 0.6913, 0.8606], ["O", 0.3458, 0.56, 0.5124], ["O", 0.6611, 0.6375, 0.9893], ["N", 0.6694, 0.7889, 0.6469], ["Nb", 0.0344, 0.0128, 0.8471], ["O", 0.7473, 0.6056, 0.62], ["O", 0.5286, 0.6064, 0.459], ["Sc", 0.1208, 0.2179, 0.9255], ["O", 0.5715, 0.2054, 0.5181], ["Nb", 0.4262, 0.3624, 0.8318], ["O", 0.0155, 0.2976, 0.5347], ["O", 0.8154, 0.721, 0.9332], ["O", 0.7084, 0.046, 0.8905], ["O", 0.7791, 0.1394, 0.5959], ["O", 0.3592, 0.8058, 0.9814], ["O", 0.882, 0.7875, 0.6557], ["O", 0.1669, 0.5696, 0.4529], ["Sc", 0.7633, 0.8669, 0.9044], ["O", 0.8189, 0.4803, 0.8755], ["O", 0.3702, 0.2809, 0.5487], ["O", 0.049, 0.0765, 0.5204], ["O", 0.4948, 0.6729, 0.6507], ["N", 0.7539, 0.0394, 0.5221], ["O", 0.6417, 0.9065, 0.9411], ["O", 0.0533, 0.4966, 0.8504], ["Sc", 0.2848, 0.1501, 0.8125], ["Sc", 0.1169, 0.4764, 0.9016], ["Sc", 0.5496, 0.9327, 0.7387], ["O", 0.5911, 0.37, 0.8377], ["Sc", 0.6752, 0.0774, 0.6795], ["O", 0.2147, 0.3619, 0.9259], ["O", 0.1269, 0.709, 0.9115], ["O", 0.4731, 0.8587, 0.6974], ["Nb", 0.667, 0.4924, 0.851], ["O", 0.8673, 0.7604, 0.7389], ["O", 0.5702, 0.5998, 0.5282], ["Sc", 0.3081, 0.2714, 0.5993], ["O", 0.9361, 0.878, 0.8976], ["O", 0.1329, 0.9549, 0.8833], ["Sc", 0.2508, 0.4581, 0.4809], ["O", 0.4069, 0.4293, 0.8817], ["O", 0.9927, 0.8173, 0.96], ["O", 0.9335, 0.4189, 0.5976], ["O", 0.6776, 0.1201, 0.4457], ["N", 0.8772, 0.95, 0.4525], ["Nb", 0.8455, 0.3622, 0.4957], ["O", 0.0407, 0.9873, 0.6013], ["O", 0.6707, 0.4018, 0.596], ["O", 0.493, 0.8088, 0.527], ["O", 0.0002, 0.8967, 0.8167], ["N", 0.6112, 0.0686, 0.8221], ["O", 0.1898, 0.1595, 0.5769], ["Nb", 0.0559, 0.2018, 0.4878], ["O", 0.0306, 0.7141, 0.4933], ["O", 0.8056, 0.9566, 0.7807], ["O", 0.9284, 0.6188, 0.7854], ["O", 0.7924, 0.4935, 0.5262], ["Sc", 0.8766, 0.8075, 0.7954], ["O", 0.6104, 0.5199, 0.9044], ["Nb", 0.7565, 0.012, 0.8245], ["O", 0.771, 0.5151, 0.8103], ["Nb", 0.9696, 0.7219, 0.912], ["Nb", 0.8861, 0.4094, 0.9291], ["O", 0.5716, 0.189, 0.5964], ["O", 0.5193, 0.3165, 0.7371], ["O", 0.5156, 0.8713, 0.8602], ["Nb", 0.6335, 0.8998, 0.5271], ["O", 0.6988, 0.9264, 0.7091], ["O", 0.3722, 0.1319, 0.6249], ["Sc", 0.2902, 0.9857, 0.8988], ["Sc", 0.8022, 0.4982, 0.5823], ["Nb", 0.7855, 0.8004, 0.6937], ["O", 0.454, 0.2185, 0.8045], ["O", 0.3521, 0.0288, 0.8453], ["O", 0.3762, 0.4537, 0.8001], ["Nb", 0.256, 0.7408, 0.9434], ["N", 0.6106, 0.1298, 0.9671], ["N", 0.8786, 0.09, 0.8476], ["O", 0.1276, 0.103, 0.8218], ["O", 0.4412, 0.3643, 0.955], ["O", 0.7088, 0.8038, 0.5539], ["Sc", 0.0356, 0.9657, 0.9371], ["Nb", 0.5838, 0.3206, 0.6265], ["O", 0.3373, 0.7977, 0.9042], ["O", 0.8527, 0.0282, 0.9451], ["Nb", 0.7885, 0.6074, 0.7574]]}, "structure_after_r2scan": {"lattice_angstrom": [[12.219, 0.0, 0.0], [0.0, 12.219, 0.0], [0.0, 0.0, 35.912]], "sites_fractional": [["In", 0.997, 0.0104, 0.4152], ["In", 0.2598, 0.2461, 0.4265], ["In", 0.0251, 0.5083, 0.4265], ["In", 0.1739, 0.7332, 0.4571], ["In", 0.5398, 0.9975, 0.436], ["In", 0.7212, 0.2706, 0.4178], ["In", 0.4553, 0.5012, 0.4147], ["In", 0.7749, 0.8008, 0.4396], ["As", 0.1307, 0.3695, 0.3826], ["As", 0.39, 0.1135, 0.388], ["As", 0.1293, 0.8595, 0.3918], ["As", 0.3441, 0.6529, 0.3834], ["As", 0.6024, 0.3906, 0.3757], ["As", 0.865, 0.1446, 0.3785], ["As", 0.6321, 0.8666, 0.3854], ["As", 0.878, 0.6344, 0.3904], ["In", 0.0041, 0.2555, 0.3387], ["In", 0.2557, 0.9968, 0.3447], ["In", 0.0003, 0.7462, 0.3429], ["In", 0.2521, 0.5046, 0.3408], ["In", 0.4901, 0.2401, 0.3392], ["In", 0.7462, 0.9983, 0.3412], ["In", 0.4957, 0.7448, 0.3421], ["In", 0.7594, 0.5111, 0.3419], ["As", 0.125, 0.125, 0.2977], ["As", 0.375, 0.375, 0.2977], ["As", 0.125, 0.625, 0.2977], ["As", 0.375, 0.875, 0.2977], ["As", 0.625, 0.125, 0.2977], ["As", 0.875, 0.375, 0.2977], ["As", 0.625, 0.625, 0.2977], ["As", 0.875, 0.875, 0.2977], ["In", 0.0, 0.0, 0.2552], ["In", 0.25, 0.25, 0.2552], ["In", 0.0, 0.5, 0.2552], ["In", 0.25, 0.75, 0.2552], ["In", 0.5, 0.0, 0.2552], ["In", 0.75, 0.25, 0.2552], ["In", 0.5, 0.5, 0.2552], ["In", 0.75, 0.75, 0.2552], ["As", 0.125, 0.375, 0.2126], ["As", 0.375, 0.125, 0.2126], ["As", 0.125, 0.875, 0.2126], ["As", 0.375, 0.625, 0.2126], ["As", 0.625, 0.375, 0.2126], ["As", 0.875, 0.125, 0.2126], ["As", 0.625, 0.875, 0.2126], ["As", 0.875, 0.625, 0.2126], ["In", 0.0, 0.25, 0.1701], ["In", 0.25, 0.0, 0.1701], ["In", 0.0, 0.75, 0.1701], ["In", 0.25, 0.5, 0.1701], ["In", 0.5, 0.25, 0.1701], ["In", 0.75, 0.0, 0.1701], ["In", 0.5, 0.75, 0.1701], ["In", 0.75, 0.5, 0.1701], ["As", 0.125, 0.125, 0.1276], ["As", 0.375, 0.375, 0.1276], ["As", 0.125, 0.625, 0.1276], ["As", 0.375, 0.875, 0.1276], ["As", 0.625, 0.125, 0.1276], ["As", 0.875, 0.375, 0.1276], ["As", 0.625, 0.625, 0.1276], ["As", 0.875, 0.875, 0.1276], ["In", 0.9944, 0.0051, 0.0857], ["In", 0.2534, 0.2466, 0.082], ["In", 0.0074, 0.4951, 0.0851], ["In", 0.2536, 0.7465, 0.0856], ["In", 0.4992, 0.0028, 0.0826], ["In", 0.7507, 0.2453, 0.0847], ["In", 0.5053, 0.4938, 0.0857], ["In", 0.7461, 0.7549, 0.0837], ["As", 0.1272, 0.3723, 0.0378], ["As", 0.3779, 0.1256, 0.0342], ["As", 0.1349, 0.8873, 0.0473], ["As", 0.3729, 0.6086, 0.0439], ["As", 0.6287, 0.3727, 0.0408], ["As", 0.8538, 0.1062, 0.0407], ["As", 0.6208, 0.8767, 0.0381], ["As", 0.8837, 0.6282, 0.0449], ["In", 0.9813, 0.2388, 0.0054], ["In", 0.277, 0.9615, 0.9972], ["In", 0.0204, 0.7506, 0.0085], ["In", 0.2322, 0.522, 0.9954], ["In", 0.5086, 0.2614, 0.9925], ["In", 0.7112, 0.013, 0.9873], ["In", 0.5, 0.728, 0.0027], ["In", 0.7815, 0.4825, 0.0058], ["O", 0.4284, 0.9872, 0.9258], ["Nb", 0.5058, 0.8413, 0.6505], ["O", 0.7629, 0.5108, 0.9476], ["O", 0.6356, 0.7458, 0.8937], ["O", 0.5532, 0.103, 0.7232], ["Sc", 0.6709, 0.5494, 0.4883], ["O", 0.3215, 0.7725, 0.4838], ["O", 0.4338, 0.3656, 0.6175], ["Nb", 0.9076, 0.63, 0.5084], ["O", 0.6497, 0.8827, 0.4745], ["O", 0.1543, 0.6722, 0.9849], ["N", 0.8969, 0.3674, 0.9764], ["Sc", 0.3577, 0.907, 0.5161], ["O", 0.8318, 0.9309, 0.5979], ["O", 0.7265, 0.4732, 0.7395], ["O", 0.9935, 0.1143, 0.8991], ["Nb", 0.8341, 0.1291, 0.9003], ["O", 0.0044, 0.3496, 0.9033], ["Nb", 0.41, 0.1701, 0.5151], ["Nb", 0.8826, 0.0605, 0.6168], ["Nb", 0.1255, 0.0325, 0.5619], ["Nb", 0.8024, 0.0737, 0.4724], ["O", 0.5818, 0.0118, 0.5627], ["Sc", 0.7951, 0.7747, 0.6025], ["O", 0.483, 0.1947, 0.8992], ["O", 0.5685, 0.6064, 0.8367], ["O", 0.2148, 0.9217, 0.5448], ["O", 0.7433, 0.8666, 0.8446], ["Sc", 0.3394, 0.2866, 0.9084], ["O", 0.5351, 0.8604, 0.7909], ["Sc", 0.6034, 0.7666, 0.8329], ["Nb", 0.4673, 0.053, 0.6024], ["O", 0.2891, 0.2773, 0.8492], ["O", 0.7979, 0.2722, 0.9097], ["Nb", 0.6705, 0.6379, 0.936], ["O", 0.419, 0.0239, 0.771], ["O", 0.4207, 0.9024, 0.6102], ["O", 0.3557, 0.3946, 0.4454], ["O", 0.1906, 0.9183, 0.9485], ["O", 0.2909, 0.1884, 0.7523], ["O", 0.8261, 0.0658, 0.664], ["Sc", 0.492, 0.8279, 0.9154], ["Sc", 0.6248, 0.382, 0.7087], ["O", 0.1482, 0.3217, 0.4754], ["Nb", 0.439, 0.1904, 0.7514], ["O", 0.953, 0.4847, 0.4816], ["Nb", 0.6288, 0.6309, 0.6576], ["O", 0.5626, 0.0154, 0.6443], ["Nb", 0.5557, 0.0797, 0.9195], ["O", 0.2467, 0.1464, 0.9144], ["O", 0.0611, 0.1321, 0.9679], ["N", 0.6974, 0.6621, 0.7046], ["O", 0.1017, 0.1282, 0.4425], ["N", 0.7868, 0.6721, 0.48], ["O", 0.7642, 0.2738, 0.5316], ["O", 0.3177, 0.1683, 0.4753], ["O", 0.3803, 0.061, 0.5517], ["O", 0.9781, 0.1976, 0.6121], ["O", 0.1653, 0.3695, 0.5991], ["O", 0.9747, 0.5555, 0.9228], ["Nb", 0.4515, 0.6589, 0.5032], ["Sc", 0.4428, 0.5107, 0.9267], ["Nb", 0.4737, 0.9841, 0.8202], ["N", 0.9002, 0.2127, 0.4719], ["O", 0.8786, 0.658, 0.5609], ["N", 0.736, 0.3933, 0.4615], ["O", 0.296, 0.59, 0.9414], ["Nb", 0.908, 0.5607, 0.8356], ["O", 0.6397, 0.2593, 0.6689], ["Nb", 0.6788, 0.1588, 0.5501], ["O", 0.5951, 0.4718, 0.6634], ["O", 0.5038, 0.6743, 0.9431], ["O", 0.7038, 0.7137, 0.7888], ["Nb", 0.0306, 0.3147, 0.5848], ["O", 0.4629, 0.0039, 0.4878], ["N", 0.9084, 0.6972, 0.8579], ["O", 0.3443, 0.5596, 0.5124], ["O", 0.6547, 0.6441, 0.9879], ["N", 0.6577, 0.7982, 0.6455], ["Nb", 0.0197, 0.0189, 0.8461], ["O", 0.7369, 0.6127, 0.6197], ["O", 0.5252, 0.6041, 0.4596], ["Sc", 0.1064, 0.2232, 0.9248], ["O", 0.5602, 0.2042, 0.5149], ["Nb", 0.4156, 0.3662, 0.8318], ["O", 0.0102, 0.2979, 0.5328], ["O", 0.807, 0.7237, 0.9309], ["O", 0.6942, 0.0505, 0.8889], ["O", 0.7736, 0.143, 0.5925], ["O", 0.3542, 0.811, 0.978], ["O", 0.8704, 0.793, 0.6567], ["O", 0.1708, 0.5628, 0.453], ["Sc", 0.7515, 0.871, 0.9041], ["O", 0.8093, 0.4846, 0.8741], ["O", 0.353, 0.2918, 0.5401], ["O", 0.0489, 0.0741, 0.5178], ["O", 0.4813, 0.685, 0.6522], ["N", 0.7405, 0.0388, 0.5198], ["O", 0.6283, 0.9133, 0.9403], ["O", 0.043, 0.4995, 0.8464], ["Sc", 0.2684, 0.157, 0.8117], ["Sc", 0.1046, 0.4794, 0.8981], ["Sc", 0.5422, 0.9417, 0.7401], ["O", 0.5804, 0.3713, 0.8374], ["Sc", 0.6648, 0.0878, 0.6797], ["O", 0.2004, 0.3673, 0.9257], ["O", 0.1168, 0.7174, 0.9089], ["O", 0.4635, 0.8734, 0.6981], ["Nb", 0.6563, 0.4938, 0.8509], ["O", 0.849, 0.7646, 0.7392], ["O", 0.5686, 0.6004, 0.5288], ["Sc", 0.3022, 0.2824, 0.5932], ["O", 0.9243, 0.8829, 0.8957], ["O", 0.1194, 0.9619, 0.8822], ["Sc", 0.2539, 0.4505, 0.4825], ["O", 0.3961, 0.4331, 0.8816], ["O", 0.9829, 0.8222, 0.9581], ["O", 0.9318, 0.4253, 0.5945], ["O", 0.6749, 0.1167, 0.444], ["N", 0.8683, 0.9502, 0.4517], ["Nb", 0.8437, 0.362, 0.4949], ["O", 0.0319, 0.9936, 0.5994], ["O", 0.6694, 0.4064, 0.5931], ["O", 0.4855, 0.8079, 0.5282], ["O", 0.984, 0.904, 0.8154], ["N", 0.5961, 0.0737, 0.8205], ["O", 0.1816, 0.1668, 0.5743], ["Nb", 0.0532, 0.201, 0.486], ["O", 0.0254, 0.7096, 0.4901], ["O", 0.7845, 0.9567, 0.7804], ["O", 0.9116, 0.6221, 0.7838], ["O", 0.7916, 0.4928, 0.5256], ["Sc", 0.8614, 0.8091, 0.7965], ["O", 0.6026, 0.5213, 0.9048], ["Nb", 0.7399, 0.0146, 0.8245], ["O", 0.7571, 0.5183, 0.8096], ["Nb", 0.9595, 0.7287, 0.9093], ["Nb", 0.878, 0.412, 0.9271], ["O", 0.566, 0.1963, 0.5935], ["O", 0.4947, 0.3218, 0.7328], ["O", 0.5033, 0.8803, 0.8611], ["Nb", 0.627, 0.9007, 0.5264], ["O", 0.6884, 0.9354, 0.7082], ["O", 0.3663, 0.1455, 0.6212], ["Sc", 0.2767, 0.9911, 0.8978], ["Sc", 0.8008, 0.5096, 0.5819], ["Nb", 0.7718, 0.8074, 0.6938], ["O", 0.439, 0.2249, 0.8029], ["O", 0.336, 0.0353, 0.8442], ["O", 0.3705, 0.458, 0.7996], ["Nb", 0.2447, 0.7442, 0.9414], ["N", 0.6016, 0.1368, 0.9653], ["N", 0.8637, 0.093, 0.8465], ["O", 0.1113, 0.1088, 0.8202], ["O", 0.4286, 0.3674, 0.9546], ["O", 0.7037, 0.8065, 0.5533], ["Sc", 0.0255, 0.9722, 0.9364], ["Nb", 0.5772, 0.3334, 0.6236], ["O", 0.3265, 0.7999, 0.9022], ["O", 0.8387, 0.0295, 0.9433], ["Nb", 0.7698, 0.6125, 0.7573]]}, "definitions": "The barrier for holes is the channel's valence edge less the insulator's, and that for electrons is the insulator's conduction edge less the channel's. By our own rule, the glass's valence edge passes over one filled level for every 20 anions, which in oxides usually puts it 0.2 to 0.7 eV under the highest, and with nitrogen can put it further. Its conduction edge passes over up to as many empty levels that are spread over fewer than ten atoms.", "run_times": ["r²SCAN and HSE06 on the channel's crystal in our DFT code (8 atoms): 52 s on 16 vCPUs (AMD EPYC).", "melt, quench and vibrations of the glass with PET-MAD, 6 runs (105 atoms): 1,361 to 3,015 s each on 4 vCPUs (AMD EPYC, Intel Xeon).", "r²SCAN relaxation of the glass in our DFT code, 6 runs (105 atoms): 196 to 977 s each on 16 vCPUs (AMD EPYC, Intel Xeon).", "levels of the glass in our DFT code, once with HSE06 and twice with dielectric-dependent PBE0, 6 runs (105 atoms): 303 to 821 s each on 16 vCPUs (AMD EPYC, Intel Xeon).", "melt and quench of the insulator on the channel with PET-MAD, 10 runs (249 atoms): 720 to 1,982 s each on 16 vCPUs (AMD EPYC, Intel Xeon).", "r²SCAN relaxation of the stack in our DFT code, 10 runs (249 atoms): 350 to 1,482 s each on 16 vCPUs (AMD EPYC, Intel Xeon)."]}